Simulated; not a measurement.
{"material": "Fm-3m TiC(100) on F-43m NiMnSb(100)", "family": "joints between two conductors", "design": {"substrate": "NiMnSb", "film": "TiC", "fit": 1}, "method": "One abrupt interface between two stoichiometric slabs in vacuum, at 0 K, with the film strained to the substrate. Indices are on the axes of each space group's standard setting. Each crystal was relaxed beforehand in r²SCAN+rVV10 in VASP. The learned potential PET-MAD ranked its faces and endings, and with D3 chose the arrangement, and but for magnetic metals and some other magnets set the film's thinning and inner displacements and each slab's far face, which DFT holds as they are. r²SCAN+rVV10 in our DFT code (PAW, 480 eV, dipole correction) relaxed up to 6 Å on each side of the interface, and the same atoms of each slab alone, for up to three pairs of endings. The values are those of the pair with the highest work of separation less the cost of its two cuts, which is the potential's less what the bare slabs gain in DFT.", "check_against_measurements": {"summary": "The works were compared with published values for 30 pairs. The 6 pairs of solid elements, whose values rest on estimated surface energies, were 0.27 J/m² off (root mean square), but the 24 of a metal on a carbide, nitride or boride, mostly measured as liquid drops and then raised by 28% (the median by which the solid metals' calculated surface energies exceed their liquids' measured surface tensions), were 1.3 J/m² too high on average, and their differences hardly beat predicting none (1.15 against 1.26 J/m²). The work functions of 41 faces, nearly all of elements, were 0.31 eV off, and 0.11 eV too low on average. Works between other compounds, and the distance, are unchecked. About a fifth of the library was added after this comparison: most of its magnets, ordered alloys and semimetals, every crystal of over 24 atoms, and those with Pr, Nd or a noble gas.", "properties": {"work of separation": {"bar": "missed, with an error in a change of 1.18 J/m², against a bar of 0.45 and 1.44 for predicting no change", "least_change_taken_as_resolved": "1.45 J/m²"}, "contact potential": {"bar": "missed, with an error in a change of 0.41 eV, against a bar of 0.30 and 0.82 for predicting no change", "least_change_taken_as_resolved": "0.45 eV"}}}, "warnings": ["r²SCAN often makes a magnetic metal's moments too large, as it may NiMnSb's.", "Nothing tests how far the two crystals would react in time, or whether this interface could be grown. Other faces, endings or oxygen contents can give very different values."], "substrate": {"formula": "NiMnSb", "space_group": "F-43m", "lattice_lengths_A": [5.867, 5.867, 5.867], "face": "(100)", "cells_in_the_ending": 1, "outer_planes_before_relaxing": "Ni, MnSb at 1.5 Å, Ni at 2.9 Å", "on_the_relaxed_bare_face": "each element's outermost atom lies at a depth of 0.0 Å for Ni, 1.3 Å for Sb and 1.4 Å for Mn", "bare_work_function_eV": 3.87}, "film": {"formula": "TiC", "space_group": "Fm-3m", "lattice_lengths_A": [4.326, 4.326, 4.326], "face": "(100)", "cells_in_the_ending": 1, "outer_planes_before_relaxing": "TiC, TiC at 2.2 Å", "on_the_relaxed_bare_face": "each element's outermost atom lies at a depth of 0.0 Å for C and 0.1 Å for Ti", "note": "The lattice lengths are the unstrained crystal's, and the bare levels the strained film's.", "bare_work_function_eV": 4.59}, "fit": "2 cells of TiC(100) on 1 of NiMnSb(100), with [010] along [01-1], in 17.2 Å² and 36 atoms; the film is strained by −4.1% and −4.1% in the plane and +2.1% along its normal", "values": {"work_of_separation_J_per_m2": 2.76, "shortest_distance_across_A": 1.86, "contact_potential_eV": 0.72}, "standard_errors": {}, "definitions": {"work_of_separation_J_per_m2": "The energy to part the interface into two relaxed slabs, with the film still strained.", "shortest_distance_across_A": "The shortest distance between an atom of the substrate and one of the film.", "contact_potential_eV": "The film's work function less the substrate's, on the bare faces that join."}, "search": ["the learned potential PET-MAD, with D3's dispersion, relaxed 32 placings of 2 pairs of endings, and has a work of separation of 3.51 J/m² for this one", "NiMnSb ends, before relaxing and in one cell of its face, in Ni, MnSb at 1.5 Å, Ni at 2.9 Å", "TiC ends, before relaxing and in one cell of its face, in TiC, TiC at 2.2 Å", "the potential has no spin, and was given Ti in place of Mn", "in the search, magnetic NiMnSb kept its bulk's structure throughout"], "other_endings": ["in the same DFT with NiMnSb ending in MnSb, Ni at 1.5 Å, MnSb at 2.9 Å, which ranks 1.24 J/m² behind: contact potential +0.25 eV and work of separation 1.58 J/m², with a bare work function of 4.34 eV for NiMnSb and C–Mn nearest across (its joined cell's furthest atom, of Ti, moved 0.13 Å)"], "bonding": "shortest distance across 1.86 Å (C–Ni, the film's atom first); contacts within 1.17 times their covalent radii and 0.7 Å of both atoms' shortest: C–Ni 5.8 per nm² at 1.86 Å, Ti–Sb 5.8 per nm² at 3.29 Å, Ti–Mn 5.8 per nm² at 3.42 Å", "magnetism": ["bulk NiMnSb is ferromagnetic, with 3.9 µB on Mn and 4.0 µB for each formula unit, which came lowest from 9 collinear starts in VASP's r²SCAN before it was relaxed, by 77 meV for each magnetic atom; longer and non-collinear orders weren't tried, and the real crystal's may differ", "in our DFT code's spheres, which differ from VASP's, its magnetic atoms nearest the interface have 3.9 µB on Mn, against 3.9 µB on Mn at the bare face; inside the slab they have 3.8 µB on Mn", "with spins started as in the bulk, the joined cell has 16.6 µB, and its parts 17.0"], "moments_of_the_structures_atoms_bohr_magnetons": [4.1, -0.09, 0.12, 3.85, -0.06, 0.2, 3.84, -0.06, 0.21, 3.91, -0.04, 0.16, -0.0, 0.0, 0.0, -0.0, -0.0, -0.0, 0.0, 0.0, 0.0, 0.0, 0.01, -0.0, 0.0, 0.0, 0.0, 0.0, 0.0, -0.0, -0.0, 0.0, 0.0, 0.0, -0.01, 0.03], "structure": {"cell_A": [[4.148, 0.0, 0.0], [0.0, 4.148, 0.0], [0.0, 0.0, 38.4]], "symbols": "Mn Sb Ni Mn Sb Ni Mn Sb Ni Mn Sb Ni Ti C Ti C Ti C Ti C Ti C Ti C Ti C Ti C Ti C Ti C Ti C Ti C", "substrate_atoms": 12, "positions_from_the_learned_potential_A": [[0.0, 0.0, 7.63], [2.07, 2.07, 7.63], [-0.0, 2.07, 9.1], [2.07, 2.07, 10.57], [0.0, 0.0, 10.57], [2.07, -0.0, 12.03], [0.0, 0.0, 13.5], [2.07, 2.07, 13.5], [-0.0, 2.07, 14.97], [2.07, 2.07, 16.43], [0.0, 0.0, 16.43], [2.07, -0.0, 17.9], [2.07, 4.15, 30.65], [2.07, 2.07, 30.77], [2.07, 2.07, 28.51], [2.07, 4.15, 28.54], [2.07, 4.15, 26.33], [2.07, 2.07, 26.34], [2.07, 2.07, 24.14], [2.07, 4.15, 24.13], [2.07, 4.15, 21.96], [2.07, 2.07, 21.93], [2.07, 2.07, 19.82], [2.07, 4.15, 19.75], [0.0, 2.07, 30.65], [0.0, 4.15, 30.77], [4.15, 4.15, 28.51], [4.15, 2.07, 28.54], [4.15, 2.07, 26.33], [4.15, 4.15, 26.34], [4.15, 4.15, 24.14], [4.15, 2.07, 24.13], [4.15, 2.07, 21.95], [4.15, 4.15, 21.92], [4.15, 4.15, 19.77], [4.15, 2.07, 19.76]], "relaxed_positions_A": [[0.0, 0.0, 7.63], [2.07, 2.07, 7.63], [0.0, 2.07, 9.1], [2.07, 2.07, 10.57], [0.0, 0.0, 10.57], [2.07, 0.0, 12.03], [-0.0, -0.0, 13.53], [2.07, 2.07, 13.48], [-0.0, 2.07, 14.98], [2.07, 2.07, 16.4], [-0.0, -0.0, 16.47], [2.07, -0.0, 17.85], [2.07, 4.15, 30.65], [2.07, 2.07, 30.77], [2.07, 2.07, 28.51], [2.07, 4.15, 28.54], [2.07, 4.15, 26.33], [2.07, 2.07, 26.34], [2.07, 2.07, 24.14], [2.07, 4.15, 24.13], [2.07, 4.15, 21.96], [2.07, 2.07, 21.92], [2.07, 2.07, 19.82], [2.07, 4.15, 19.7], [-0.0, 2.07, 30.65], [-0.0, 4.15, 30.77], [4.15, 4.15, 28.51], [4.15, 2.07, 28.54], [4.15, 2.07, 26.33], [4.15, 4.15, 26.34], [4.15, 4.15, 24.13], [4.15, 2.07, 24.14], [4.15, 2.07, 21.95], [4.15, 4.15, 21.93], [4.15, 4.15, 19.77], [4.15, 2.07, 19.75]], "largest_force_eV_per_A": 0.065}, "run_times": ["structure search with the learned potential PET-MAD and D3 (36 atoms): 100 s on 16 vCPUs (AMD EPYC).", "r²SCAN+rVV10 relaxation of a slab in our DFT code, 5 runs (12 to 36 atoms): 22 to 209 s each on 16 vCPUs (AMD EPYC, Intel Xeon).", "r²SCAN+rVV10 single point of a slab in our DFT code, 5 runs (12 to 36 atoms): 26 to 167 s each on 16 vCPUs (AMD EPYC, Intel Xeon)."]}